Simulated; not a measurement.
{"fragment": "O", "formula": "O", "covered_by": "(CH3)3CN*, 3 in the cell, or 1.7 a nm²", "face": "Mo(110)", "about": "Part of a network of reactions for the thermal atomic layer deposition of Mo on itself. The slab was cut from the crystal at rev-vdW-DF2's lattice (a = 3.149 Å), and is 6.7 Å thick, with its lowest 50% of atoms held. In rev-vdW-DF2's tests of this slab with Cl, CO and an adatom, a finer k-mesh than the energies' moved an energy of adsorption by up to 0.03 eV (1.5%), a wider cell (where the site was the same) by 0.02 eV (0.8%), and more held layers by 0.02 eV (0.9%), where the percentages are of those energies' mean size. ", "method": "Plane-wave PAW DFT in our DFT code. rev-vdW-DF2 made the structures and vibrations, from starts that learned potentials proposed, and r²SCAN+rVV10, optB88-vdW and RPBE are single points on those structures. optB88-vdW is close kin to rev-vdW-DF2, so their agreement shows little. RPBE has no dispersion, so it binds large fragments too weakly, to the slab and to each other. A star marks what is adsorbed. Energies are electronic, with no zero-point energy unless they say so. PET-MAD ran with D3 dispersion. The slab is Mo100, with its lowest 50 atoms held, in a cell of 1.75 nm² by 25 Å, with a dipole correction. Its k-mesh is 2×2 shifted for structures and 3×3 for energies, which are extrapolated from a Gaussian smearing of 0.2 eV. Each energy had a search for lower electronic states. rev-vdW-DF2's also tested for a magnet, and the other methods have spin only where it found one. In a bond or a structure the slab's atoms are marked (s) and the layer's (l), and z is from the slab's highest atom under the layer alone. Atoms count as bonded within 1.22 times the sum of their covalent radii plus 0.1 Å, and hollows of different stacking aren't told apart. Wavenumbers are with the slab held still, so by the reduced mass the stretch of a bond to one of its atoms is too low, by up to about half where that atom is much the lighter. The layer is held still too, so the stretch of a heavy atom's bond to one of its light atoms can be several times too low. The layer's copies are spectators, and whatever the equation names is added to them. Every structure has that same count, which stay whole on the slab but are arranged anew, and its energy is taken against the layer alone, as its own search arranged it, which needn't be the lowest way. What is added can squeeze the spectators into the rest of a small cell, which can cost more than on a wide face at this coverage. Only a metal atom that is added, bare or in a complex, may bond to spectators, and not if one of its ligands is their like. Any other bond to one counts as another species, and so as another step. Whether such a layer would form, or last at a process's temperature, isn't tested here.", "the_layer_alone_in_rev-vdW-DF2": {"copies_by_their_bonds": {"N to 3 Mo": 3}}, "known_errors": ["Against 9 binding energies of H, O and small molecules on Ru, Rh and Ir, derived from measurements, the mean absolute error was 0.33 eV (29% of the mean size) in rev-vdW-DF2, 0.49 (43%) in r²SCAN+rVV10, 0.33 (29%) in optB88-vdW and 0.29 (25%) in RPBE. In rev-vdW-DF2, all of them were too strong. RPBE's error is mostly that of NH₃ and two alkanes, which it binds too weakly or not at all. In rev-vdW-DF2, 7 differences between them of over 0.2 eV (0.61 on average) were 25% off, and 100% had the right sign. So rev-vdW-DF2 missed our pass mark (0.2 eV and 25%, with differences under 50% off and 85% right in sign). Trends between faces are barely tested. No measured case had a halogen, a precursor or a large ligand, or was on Mo or a compound.", "That check is of clean faces. Among spectators only two values were checked, water's binding among O on Ru and CO's barrier to burning among O on Rh (with 0.44 of a layer, against the measured 0.5), and the mean absolute error was 0.18 eV (20% of the mean size) in rev-vdW-DF2, 0.33 (37%) in r²SCAN+rVV10, 0.18 (21%) in optB88-vdW and 0.27 (30%) in RPBE. These are too few for a pass.", "A lower arrangement may exist. A fragment that is no step's reactant has seldom had such a start.", "Of 161 random states and tops on covered faces, a search twice as long from another seed found one lower by over 0.1 eV for 29 (18%), by 1.12 eV at most, and only a higher one for 25. It found one for 1 of the 2 that had none.", "In 14 random cases with no spin in the narrower cells, VASP's r²SCAN+rVV10 gave the saddles' heights over their two ends within 0.008 eV of this program's on average (1.0% of their mean size), and 0.04 eV at worst."], "search": "The learned potential PET-MAD relaxed 56 starts, and then 32 changes to the lowest. Another learned potential relaxed the lowest again. DFT relaxed 4 of the proposed structures.", "reaction": "H2O(g) → O* + H2(g)", "its_energy_eV": {"covered": {"rev-vdW-DF2": -1.9, "r²SCAN+rVV10": -2.01, "optB88-vdW": -1.98, "RPBE": -1.48, "range": "0.53 eV, 29% of their mean size (0.11 eV without RPBE)", "signs": "agree"}, "clean": {"rev-vdW-DF2": -1.82, "r²SCAN+rVV10": -1.92, "optB88-vdW": -1.91, "RPBE": -1.41}}, "rise_from_the_clean_face_eV": {"rev-vdW-DF2": -0.07, "r²SCAN+rVV10": -0.1, "optB88-vdW": -0.07, "RPBE": -0.07, "range": "0.03 eV, of values near zero (0.03 eV without RPBE)", "signs": "agree"}, "in_rev-vdW-DF2": {"bonded": "O to 3 Mo", "bonded_on_the_clean_face": "O to 3 Mo", "bonds_to_the_slab_Å": {"O1–Mo(s)": [2.05, 2.05, 2.07]}, "bader_charge_e": -1.09, "work_function_eV": {"the_layer_alone": 3.92, "with_it": 3.92}, "wavenumbers_cm-1": "301 361 479", "to_the_nearest_spectators_Å": ["O1–H(l) 3.54", "O1–H(l) 5.00", "O1–H(l) 5.22"], "structure_Å": "O1 0.00 0.00 1.16; Mo(s) -0.37 -1.65 0.01; Mo(s) -1.38 0.97 -0.04; Mo(s) 1.43 0.93 0.02; H(l) -1.19 2.89 2.82; H(l) 2.50 3.94 2.94; H(l) 4.42 -2.03 3.05"}, "notes": ["Some of the clean face's values are from a cell of another width."], "run_times": ["a search for a fragment's layers with the learned potential PET-MAD (226 atoms): 4,236 s on 16 vCPUs (AMD EPYC).", "anneals by molecular dynamics, and relaxations with a learned potential, and not DFT (142 atoms): 165 s on one shared H100.", "relaxations with a learned potential, and not DFT, 2 runs (142 to 143 atoms): 2 s each on one shared H100.", "rev-vdW-DF2 relaxation of a slab in our DFT code, 9 runs (142 to 143 atoms): 204 to 466 s each on 16 vCPUs (AMD EPYC).", "rev-vdW-DF2 single point on a slab in our DFT code, with a search for lower electronic states, 3 runs (142 to 143 atoms): 83 to 881 s each on 16 vCPUs (AMD EPYC).", "a search for a fragment's poses with the learned potential PET-MAD (101 atoms): 49 s on 16 vCPUs (AMD EPYC).", "a search for a fragment's poses among spectators with the learned potential PET-MAD (143 atoms): 892 s on 16 vCPUs (AMD EPYC).", "r²SCAN+rVV10 single point on a slab in our DFT code, with a search for lower electronic states, 2 runs (142 to 143 atoms): 296 to 331 s each on 16 vCPUs (AMD EPYC).", "optB88-vdW single point on a slab in our DFT code, with a search for lower electronic states, 2 runs (142 to 143 atoms): 107 to 119 s each on 16 vCPUs (AMD EPYC).", "RPBE single point on a slab in our DFT code, with a search for lower electronic states, 2 runs (142 to 143 atoms): 97 to 205 s each on 16 vCPUs (AMD EPYC, Intel Xeon).", "rev-vdW-DF2 force constants of an adsorbate by finite differences in our DFT code (143 atoms): 505 s on 16 vCPUs (Intel Xeon)."]}